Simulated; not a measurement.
{"material": "MoIr on GaN(0001)", "family": "contacts to nitride semiconductors", "design": {"semiconductor": "GaN", "face": "(0001)", "contact": "MoIr"}, "name": "MoIr on GaN(0001)", "semiconductor": "GaN", "semiconductor_face": "(0001)", "contact": "MoIr", "contact_structure": "relaxed from COD 1523679", "contact_space_group": "Pmma", "spin": "none, so any magnetic order is left out", "terminating_element": null, "segregated_element": null, "method": "Periodic cells of alternating semiconductor and contact, each with two interfaces and its own orientation of the contact, which takes the strain. The learned potential PET-MAD chose each cell's endings and arrangement. Our DFT code then relaxed all but the semiconductor's middle in r²SCAN (PAW, 480 eV). A barrier joins r²SCAN's Fermi level to the bulk's HSE06 band edges through the electrostatic potential in that middle, with spin–orbit coupling in the valence edge. It is the named face's, and the interface energy is the mean of that face's and the opposite one's. The interface energy is against the bulk semiconductor and the strained contact, whose strain energy is the learned potential's, at the chemical potentials given, which are in the middle of any range that is left free, and against the pure element for any added atoms. That with no reservoir has each cell at the potentials that favour it least, of those that the two crystals allow. A relaxation has settled once its forces are under 0.12 eV/Å and the next step promises under 0.03 eV, or once they are under 0.35 eV/Å and two steps have gained under 0.03 eV.", "check_against_measurements": {"summary": "This method failed its comparison with measurements on such contacts. Against published electron barriers of 13 contacts on GaN and AlN, it was 1.16 eV off (root mean square), though studies of n-type and p-type layers differ by more than that among themselves. Within one study, the difference between two contacts was 1.00 eV off, which is worse than the 0.42 eV of predicting none. AlGaN₂, BN, most compounds and interface energies are unchecked. That comparison came before the search was made to favour stoichiometric faces, and a rerun of most of its cases was still worse than predicting none. The calculated gaps of GaN and AlN are 3.15 and 5.61 eV, against a measured 3.43 (Liu et al., MRS Proceedings) and 6.02 (Physical Review B 82, 075208, 2010). So these values are this method's, and aren't known to be a real contact's.", "properties": {}}, "notes": ["on this polar face the barrier is rough, as the potential's slope in the semiconductor's middle is followed in a straight line to the face", "every interface is clean and at 0 K; the search lets the outer 3 to 4 Å of each crystal mix, which for a reactive metal can take up most or all of the contact, as that may be only 11 Å thick", "the search is short and can miss the lowest arrangement, and the barriers have no image lowering or band bending", "the k-mesh is shifted to leave out the zone's centre, so states at a band's very edge aren't sampled; a negative barrier means that the Fermi level lies in the band, and its size is rough", "VASP supplied the band edges' small steps from the k-mesh to the true extrema, and the spin–orbit shift", "in choosing the cells, any more or less N than a stoichiometric face has was priced at whichever end of the semiconductor's range of chemical potentials favours it least", "the search could add or remove outer atoms, so the element that meets the contact needn't be the one that usually ends this face"], "electron_barrier_eV": 1.6, "hole_barrier_eV": 1.55, "hse06_band_gap_eV": 3.15, "interface_energy_J_per_m2": 2.3, "interface_energy_with_no_reservoir_J_per_m2": 2.3, "values_are": "means over the cells", "cells_without_a_result": 0, "barrier_standard_error_eV": 0.19, "barrier_standard_error_is": "from the 0.27 eV by which such a contact's cells usually scatter", "chemical_potentials_against_the_elements_eV": {"Ga": -0.65, "N": -0.65, "Mo": -0.34, "Ir": -0.34}, "cells": [{"contact_face": "(100)", "contact_strains_percent": [0.1, -0.7], "area_angstrom2": 26.4, "formula": "Ga27Ir12Mo12N27", "electron_barrier_eV": 1.73, "hole_barrier_eV": 1.42, "interface_energy_J_per_m2": 2.18, "rough_electron_barrier_at_the_opposite_face_eV": 0.66, "k_mesh": [6, 6, 1], "largest_force_eV_per_angstrom": 0.11, "relaxation_settled": true, "thickest_mixed_layer_angstrom": 0.0, "contact_atoms": 24, "contact_atoms_over_3.6_angstrom_from_the_semiconductors": 16, "structure_from_the_learned_potential": {"lattice_angstrom": [[0.0, 5.523, 0.0], [-4.783, -2.761, 0.0], [0.595, -1.06, 36.936]], "species": ["Ir", "Ir", "Mo", "Mo", "Ir", "Mo", "Mo", "Ir", "N", "N", "N", "Ga", "Ga", "Ga", "N", "N", "N", "Ga", "Ga", "Ga", "N", "N", "N", "Ga", "Ga", "Ga", "N", "N", "N", "Ga", "Ga", "Ga", "N", "N", "N", "Ga", "Ga", "Ga", "N", "N", "N", "Ga", "Ga", "Ga", "N", "N", "N", "Ga", "Ga", "Ga", "N", "N", "N", "Ga", "Ga", "Ga", "N", "N", "N", "Ga", "Ga", "Ga", "Ir", "Mo", "Mo", "Ir", "Mo", "Mo", "Ir", "Ir", "Ir", "Ir", "Mo", "Mo", "Mo", "Mo", "Ir", "Ir"], "cartesian_positions_angstrom": [[-0.209, 2.733, -14.832], [-0.264, -0.025, -14.85], [-2.641, -1.455, -14.846], [-2.655, 1.411, -14.841], [-1.953, -0.025, -12.754], [-4.186, -1.471, -12.701], [-4.21, 1.398, -12.681], [-1.757, 2.731, -12.664], [-3.241, 0.017, -10.866], [-4.724, 2.754, -10.805], [-1.608, 2.758, -10.556], [-1.583, -0.905, -10.104], [-0.021, 1.836, -10.018], [-3.18, 1.852, -10.006], [-1.593, -0.895, -8.145], [-4.764, -0.928, -8.103], [-3.199, 1.825, -8.086], [-1.592, 2.775, -7.474], [-0.005, 5.518, -7.442], [-3.177, -0.006, -7.439], [-3.186, -0.002, -5.506], [-0.002, -0.0, -5.509], [-1.592, 2.765, -5.529], [-0.001, 1.843, -4.861], [-1.592, -0.923, -4.856], [-3.184, 1.843, -4.863], [0.0, 1.841, -2.917], [-1.594, -0.92, -2.917], [-3.188, 1.841, -2.917], [-3.188, 0.0, -2.277], [0.0, 0.0, -2.277], [-1.594, 2.761, -2.277], [-3.188, 0.0, -0.32], [0.0, 0.0, -0.32], [-1.594, 2.761, -0.32], [0.0, 1.841, 0.32], [-1.594, -0.92, 0.32], [-3.188, 1.841, 0.32], [0.0, 1.841, 2.277], [-1.594, -0.92, 2.277], [-3.188, 1.841, 2.277], [-3.188, 0.0, 2.917], [0.0, 0.0, 2.917], [-1.594, 2.761, 2.917], [-3.19, -0.002, 4.871], [-0.001, 0.0, 4.875], [-1.594, 2.76, 4.869], [-0.002, 1.844, 5.512], [-1.596, -0.924, 5.506], [-3.186, 1.84, 5.505], [-3.186, 1.839, 7.458], [-1.598, 4.594, 7.46], [-0.004, 1.849, 7.472], [-4.784, -2.763, 8.072], [-3.182, 0.002, 8.1], [-1.606, 2.76, 8.111], [-4.789, 2.755, 10.005], [-3.17, -0.009, 10.055], [-1.618, 2.745, 10.095], [-1.554, 4.588, 10.734], [-4.779, -0.938, 10.732], [-3.242, 1.822, 10.762], [-4.426, 1.689, 13.139], [-2.038, 3.059, 13.214], [-2.138, 0.293, 13.235], [-4.436, -1.092, 13.211], [-3.713, 0.314, 15.349], [-3.685, 3.034, 15.35], [-1.317, 4.439, 15.36], [-1.314, 1.671, 15.378], [-4.434, -1.086, 17.605], [-4.444, 1.678, 17.614], [-2.061, 3.057, 17.637], [-2.067, 0.296, 17.635], [-3.698, 0.292, 19.809], [-3.695, 3.059, 19.811], [-1.31, 1.674, 19.835], [-1.323, 4.438, 19.837]]}, "structure_relaxed_in_r2scan": {"lattice_angstrom": [[0.0, 5.523, 0.0], [-4.783, -2.761, 0.0], [0.397, -1.053, 36.948]], "species": ["Ir", "Ir", "Mo", "Mo", "Ir", "Mo", "Mo", "Ir", "N", "N", "N", "Ga", "Ga", "Ga", "N", "N", "N", "Ga", "Ga", "Ga", "N", "N", "N", "Ga", "Ga", "Ga", "N", "N", "N", "Ga", "Ga", "Ga", "N", "N", "N", "Ga", "Ga", "Ga", "N", "N", "N", "Ga", "Ga", "Ga", "N", "N", "N", "Ga", "Ga", "Ga", "N", "N", "N", "Ga", "Ga", "Ga", "N", "N", "N", "Ga", "Ga", "Ga", "Ir", "Mo", "Mo", "Ir", "Mo", "Mo", "Ir", "Ir", "Ir", "Ir", "Mo", "Mo", "Mo", "Mo", "Ir", "Ir"], "cartesian_positions_angstrom": [[-0.052, 2.725, -14.873], [-0.062, -0.033, -14.88], [-2.481, -1.43, -14.874], [-2.488, 1.366, -14.877], [-1.726, -0.025, -12.798], [-4.043, -1.391, -12.735], [-4.059, 1.301, -12.728], [-1.672, 2.724, -12.725], [-3.251, 0.017, -10.815], [-4.749, 2.766, -10.802], [-1.624, 2.755, -10.569], [-1.607, -0.907, -10.115], [-0.033, 1.837, -10.034], [-3.199, 1.845, -10.021], [-1.612, -0.9, -8.132], [-4.791, -0.929, -8.089], [-3.219, 1.832, -8.078], [-1.612, 2.772, -7.478], [-0.025, 5.519, -7.446], [-3.2, -0.005, -7.45], [-3.199, -0.002, -5.505], [-0.015, 0.0, -5.502], [-1.606, 2.765, -5.522], [-0.013, 1.843, -4.866], [-1.606, -0.922, -4.861], [-3.197, 1.842, -4.868], [0.0, 1.841, -2.917], [-1.594, -0.92, -2.917], [-3.188, 1.841, -2.917], [-3.188, 0.0, -2.277], [0.0, 0.0, -2.277], [-1.594, 2.761, -2.277], [-3.188, 0.0, -0.32], [0.0, 0.0, -0.32], [-1.594, 2.761, -0.32], [0.0, 1.841, 0.32], [-1.594, -0.92, 0.32], [-3.188, 1.841, 0.32], [0.0, 1.841, 2.277], [-1.594, -0.92, 2.277], [-3.188, 1.841, 2.277], [-3.188, 0.0, 2.917], [0.0, 0.0, 2.917], [-1.594, 2.761, 2.917], [-3.182, -0.0, 4.865], [0.007, 0.003, 4.869], [-1.587, 2.76, 4.861], [0.006, 1.846, 5.515], [-1.588, -0.924, 5.506], [-3.178, 1.841, 5.506], [-3.169, 1.841, 7.451], [-1.583, 4.593, 7.45], [0.009, 1.853, 7.469], [-4.77, -2.764, 8.079], [-3.163, 0.004, 8.106], [-1.592, 2.764, 8.124], [-4.77, 2.753, 10.004], [-3.15, -0.005, 10.054], [-1.593, 2.749, 10.104], [-1.537, 4.595, 10.744], [-4.75, -0.944, 10.723], [-3.225, 1.823, 10.763], [-4.449, 1.678, 13.117], [-2.088, 3.061, 13.255], [-2.17, 0.3, 13.27], [-4.495, -1.106, 13.205], [-3.764, 0.284, 15.334], [-3.736, 3.041, 15.354], [-1.36, 4.437, 15.378], [-1.364, 1.669, 15.393], [-4.462, -1.092, 17.581], [-4.463, 1.672, 17.59], [-2.086, 3.052, 17.65], [-2.09, 0.291, 17.654], [-3.716, 0.296, 19.802], [-3.711, 3.054, 19.797], [-1.334, 1.672, 19.843], [-1.326, 4.434, 19.837]]}}, {"contact_face": "(101)", "contact_strains_percent": [0.1, -2.6], "area_angstrom2": 35.2, "formula": "Ga36Ir16Mo16N36", "electron_barrier_eV": 1.47, "hole_barrier_eV": 1.69, "interface_energy_J_per_m2": 2.42, "rough_electron_barrier_at_the_opposite_face_eV": 0.55, "k_mesh": [6, 4, 1], "largest_force_eV_per_angstrom": 0.1, "relaxation_settled": true, "thickest_mixed_layer_angstrom": 0.0, "contact_atoms": 32, "contact_atoms_over_3.6_angstrom_from_the_semiconductors": 22, "structure_from_the_learned_potential": {"lattice_angstrom": [[0.0, 5.523, 0.0], [-6.377, 0.0, 0.0], [1.585, -1.128, 37.06]], "species": ["Ir", "Ir", "Ir", "Ir", "Mo", "Mo", "Mo", "Mo", "N", "N", "N", "N", "Ga", "Ga", "Ga", "Ga", "N", "N", "N", "N", "Ga", "Ga", "Ga", "Ga", "N", "N", "N", "N", "Ga", "Ga", "Ga", "Ga", "N", "N", "N", "N", "Ga", "Ga", "Ga", "Ga", "N", "N", "N", "N", "Ga", "Ga", "Ga", "Ga", "N", "N", "N", "N", "Ga", "Ga", "Ga", "Ga", "N", "N", "N", "N", "Ga", "Ga", "Ga", "Ga", "N", "N", "N", "N", "Ga", "Ga", "Ga", "Ga", "N", "N", "N", "N", "Ga", "Ga", "Ga", "Ga", "Ir", "Ir", "Ir", "Ir", "Mo", "Mo", "Mo", "Mo", "Ir", "Ir", "Ir", "Ir", "Mo", "Mo", "Mo", "Mo", "Ir", "Ir", "Ir", "Ir", "Mo", "Mo", "Mo", "Mo"], "cartesian_positions_angstrom": [[-2.645, 4.259, -14.526], [-2.642, 1.473, -14.53], [-6.292, 4.236, -14.004], [-6.283, 1.48, -13.99], [-4.281, 0.087, -12.784], [-4.356, 2.856, -12.79], [-1.625, 2.858, -12.54], [-1.624, 0.093, -12.48], [-3.156, 0.011, -10.796], [-4.752, 2.734, -10.756], [-0.054, 5.521, -10.761], [-1.574, 2.746, -10.559], [-4.817, 4.577, -10.12], [-6.326, 1.789, -10.066], [-3.192, 1.808, -10.041], [-1.578, 4.578, -9.95], [-4.782, 4.608, -8.162], [-6.358, 1.843, -8.115], [-3.192, 1.837, -8.105], [-1.6, 4.61, -8.055], [-4.779, 2.774, -7.461], [-1.585, 2.745, -7.453], [-6.36, 0.01, -7.451], [-3.208, 0.003, -7.444], [-3.194, 0.0, -5.511], [-4.781, 2.768, -5.52], [0.005, -0.0, -5.515], [-1.591, 2.757, -5.514], [-4.782, 4.602, -4.854], [0.005, 1.842, -4.86], [-1.593, 4.601, -4.864], [-3.188, 1.844, -4.86], [-4.783, 4.602, -2.917], [0.0, 1.841, -2.917], [-1.594, 4.602, -2.917], [-3.188, 1.841, -2.917], [-3.188, 0.0, -2.277], [-4.783, 2.761, -2.277], [0.0, 0.0, -2.277], [-1.594, 2.761, -2.277], [-3.188, 0.0, -0.32], [-4.783, 2.761, -0.32], [0.0, 0.0, -0.32], [-1.594, 2.761, -0.32], [-4.783, 4.602, 0.32], [0.0, 1.841, 0.32], [-1.594, 4.602, 0.32], [-3.188, 1.841, 0.32], [-4.783, 4.602, 2.277], [0.0, 1.841, 2.277], [-1.594, 4.602, 2.277], [-3.188, 1.841, 2.277], [-3.188, 0.0, 2.917], [-4.783, 2.761, 2.917], [0.0, 0.0, 2.917], [-1.594, 2.761, 2.917], [-3.189, 0.0, 4.876], [-4.783, 2.762, 4.875], [0.001, -0.005, 4.869], [-1.597, 2.761, 4.875], [-4.782, 4.603, 5.507], [-0.002, 1.836, 5.495], [-1.593, 4.604, 5.502], [-3.191, 1.84, 5.511], [-0.006, 1.831, 7.446], [-1.588, 4.608, 7.463], [-4.783, 4.603, 7.474], [-3.195, 1.837, 7.481], [-3.18, 5.509, 8.091], [-1.581, 2.769, 8.076], [-4.81, 2.758, 8.079], [-0.001, 0.007, 8.112], [-1.575, 2.761, 10.014], [-4.85, 2.74, 10.04], [-6.355, 5.518, 10.066], [-3.148, 5.488, 10.1], [-3.183, 1.87, 10.562], [-4.803, 4.56, 10.728], [-0.042, 1.811, 10.852], [-1.518, 4.554, 10.859], [-3.524, 0.322, 12.635], [-3.538, 3.119, 12.76], [-0.74, 3.129, 13.127], [-0.789, 0.374, 13.134], [-5.133, 1.697, 14.198], [-5.173, 4.524, 14.232], [-2.449, 1.714, 14.744], [-2.48, 4.513, 14.752], [-0.499, 3.11, 15.918], [-0.493, 0.349, 15.928], [-4.218, 3.11, 16.387], [-4.216, 0.355, 16.4], [-2.21, 1.732, 17.55], [-2.211, 4.491, 17.547], [-5.957, 1.734, 18.062], [-5.954, 4.491, 18.064], [-3.952, 3.112, 19.195], [-3.953, 0.351, 19.2], [-1.285, 3.112, 19.725], [-1.286, 0.35, 19.724], [-5.668, 1.729, 20.864], [-5.666, 4.492, 20.86], [-3.043, 1.732, 21.311], [-3.058, 4.492, 21.329]]}, "structure_relaxed_in_r2scan": {"lattice_angstrom": [[0.0, 5.523, 0.0], [-6.377, 0.0, 0.0], [1.565, -1.133, 37.066]], "species": ["Ir", "Ir", "Ir", "Ir", "Mo", "Mo", "Mo", "Mo", "N", "N", "N", "N", "Ga", "Ga", "Ga", "Ga", "N", "N", "N", "N", "Ga", "Ga", "Ga", "Ga", "N", "N", "N", "N", "Ga", "Ga", "Ga", "Ga", "N", "N", "N", "N", "Ga", "Ga", "Ga", "Ga", "N", "N", "N", "N", "Ga", "Ga", "Ga", "Ga", "N", "N", "N", "N", "Ga", "Ga", "Ga", "Ga", "N", "N", "N", "N", "Ga", "Ga", "Ga", "Ga", "N", "N", "N", "N", "Ga", "Ga", "Ga", "Ga", "N", "N", "N", "N", "Ga", "Ga", "Ga", "Ga", "Ir", "Ir", "Ir", "Ir", "Mo", "Mo", "Mo", "Mo", "Ir", "Ir", "Ir", "Ir", "Mo", "Mo", "Mo", "Mo", "Ir", "Ir", "Ir", "Ir", "Mo", "Mo", "Mo", "Mo"], "cartesian_positions_angstrom": [[-2.589, 4.271, -14.524], [-2.579, 1.493, -14.537], [-6.248, 4.26, -14.073], [-6.242, 1.508, -14.056], [-4.23, 0.132, -12.828], [-4.34, 2.871, -12.845], [-1.568, 2.869, -12.59], [-1.519, 0.107, -12.51], [-3.187, 0.006, -10.812], [-4.73, 2.744, -10.762], [-0.06, 5.517, -10.698], [-1.573, 2.748, -10.576], [-4.821, 4.58, -10.122], [-6.318, 1.808, -10.084], [-3.186, 1.813, -10.051], [-1.607, 4.582, -9.973], [-4.787, 4.602, -8.145], [-6.36, 1.846, -8.113], [-3.191, 1.83, -8.095], [-1.614, 4.607, -8.058], [-4.779, 2.767, -7.465], [-1.588, 2.744, -7.462], [-6.371, 0.006, -7.469], [-3.214, -0.002, -7.446], [-3.197, -0.0, -5.502], [-4.782, 2.766, -5.514], [0.001, 0.0, -5.517], [-1.593, 2.757, -5.512], [-4.788, 4.602, -4.861], [0.002, 1.841, -4.868], [-1.595, 4.602, -4.87], [-3.19, 1.844, -4.866], [-4.783, 4.602, -2.917], [0.0, 1.841, -2.917], [-1.594, 4.602, -2.917], [-3.188, 1.841, -2.917], [-3.188, 0.0, -2.277], [-4.783, 2.761, -2.277], [0.0, 0.0, -2.277], [-1.594, 2.761, -2.277], [-3.188, 0.0, -0.32], [-4.783, 2.761, -0.32], [0.0, 0.0, -0.32], [-1.594, 2.761, -0.32], [-4.783, 4.602, 0.32], [0.0, 1.841, 0.32], [-1.594, 4.602, 0.32], [-3.188, 1.841, 0.32], [-4.783, 4.602, 2.277], [0.0, 1.841, 2.277], [-1.594, 4.602, 2.277], [-3.188, 1.841, 2.277], [-3.188, 0.0, 2.917], [-4.783, 2.761, 2.917], [0.0, 0.0, 2.917], [-1.594, 2.761, 2.917], [-3.191, 0.0, 4.868], [-4.786, 2.763, 4.867], [0.001, -0.002, 4.863], [-1.6, 2.761, 4.867], [-4.785, 4.604, 5.516], [-0.004, 1.838, 5.504], [-1.593, 4.606, 5.506], [-3.196, 1.841, 5.514], [-0.012, 1.829, 7.445], [-1.586, 4.608, 7.452], [-4.784, 4.601, 7.471], [-3.204, 1.836, 7.468], [-3.177, 5.508, 8.097], [-1.593, 2.767, 8.085], [-4.815, 2.754, 8.098], [-0.002, 0.003, 8.135], [-1.602, 2.753, 10.006], [-4.864, 2.726, 10.051], [-6.343, 5.506, 10.082], [-3.13, 5.476, 10.075], [-3.201, 1.844, 10.587], [-4.771, 4.559, 10.717], [-0.081, 1.812, 10.867], [-1.513, 4.541, 10.875], [-3.546, 0.344, 12.664], [-3.531, 3.156, 12.752], [-0.704, 3.134, 13.134], [-0.747, 0.365, 13.127], [-5.127, 1.732, 14.19], [-5.191, 4.512, 14.217], [-2.411, 1.747, 14.764], [-2.445, 4.516, 14.754], [-0.482, 3.129, 15.93], [-0.48, 0.368, 15.922], [-4.201, 3.13, 16.36], [-4.198, 0.364, 16.364], [-2.216, 1.749, 17.514], [-2.208, 4.506, 17.518], [-5.926, 1.747, 18.055], [-5.939, 4.508, 18.054], [-3.927, 3.128, 19.186], [-3.927, 0.363, 19.187], [-1.254, 3.129, 19.709], [-1.253, 0.364, 19.708], [-5.644, 1.751, 20.826], [-5.652, 4.51, 20.826], [-3.012, 1.744, 21.276], [-3.023, 4.504, 21.31]]}}], "run_times": ["structure search with the learned potential PET-MAD, 2 runs (78 to 104 atoms): 307 to 559 s each on 16 vCPUs (AMD EPYC, Intel Xeon).", "r²SCAN relaxation in our DFT code, 2 runs (78 to 104 atoms): 138 to 167 s each on 16 vCPUs (AMD EPYC).", "r²SCAN single point in our DFT code (78 atoms): 246 s on 16 vCPUs (AMD EPYC).", "r²SCAN single point in our DFT code (104 atoms): 166 s on 16 vCPUs (Intel Xeon)."]}